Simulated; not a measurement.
{"formula": "Li2AuNpO6", "space_group": "C2/m", "property": "Bader charges", "method": {"name": "r²SCAN, with Bader's analysis of the density", "program": "our DFT code", "known_error": "In our tests on over 100 crystals, our DFT code's and VASP's mean charges of an element differed by 0.01 e in the median, and by about 0.3 e at most, in perchlorates, where our DFT code's match a calculation with all the electrons."}, "notes": ["Sites are numbered by element in the order of the structure's list, and are given only where an element's atoms differ by 0.05 e or more.", "A Bader charge is not an oxidation state: in a salt it's usually smaller, and in an alloy it also counts how the atoms share the space.", "Our own script averages the atoms' charges, and gives any maximum of the density on a bond between two like atoms of a non-metal or metalloid to those atoms.", "The values leave out spin–orbit coupling.", "The remaining notes are on the crystal's structure and ground state.", "Where empty 5f levels set the gap, that in r²SCAN can be far narrower than a hybrid functional's, and we haven't tested it against measurement.", "With spin–orbit coupling a gap in r²SCAN is usually too narrow, so it needn't be nearer the real one than the gap without."], "values": {"mean_charges_e": {"Li": 0.91, "Au": 1.24, "Np": 2.96, "O": -1.0}, "charges_of_unlike_sites_e": {"O1": -0.91, "O2": -1.05}, "mean_basin_volumes_Å3": {"Li": 3.1, "Au": 19.3, "Np": 13.5, "O": 14.5}}, "structure": {"cell": {"a": 10.044, "b": 5.486, "c": 4.953, "beta": 112.61}, "sites": [["Li", "4i", 0.2593, 0, 0.8696], ["Au", "2a", 0, 0, 0], ["Np", "2d", 0, 0.5, 0.5], ["O", "4i", 0.332, 0, 0.5552], ["O", "8j", 0.0979, 0.2411, 0.8418]], "relaxed_in": "r²SCAN", "starting_structure": "a calculated one from the Alexandria database"}, "ground_state": {"method": "r²SCAN", "program": "our DFT code", "energy_above_hull_meV_per_atom": 28, "magnetic_order": "none"}, "run_times": {"this_property": ["Our DFT code, r²SCAN single point with Bader charges (10 atoms, 336 k-points): 54 s on 4 vCPUs (Intel Xeon)."]}}